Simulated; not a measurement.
{"formula": "WO3", "space_group": "P2_1/c", "property": "point defect", "of": {"defect": "interstitial Li"}, "method": {"name": "DD-RSH-CAM supercell at one k-point, with the atoms relaxed from where r²SCAN left them after a search in PBEsol, and corrected for its size, with r²SCAN's changes of energy in a larger supercell of 160 atoms", "program": "VASP 6.6.1, with our DFT code for the band gap and the permittivities, and pydefect 0.10.1 for the correction", "known_error": "This sort of defect wasn't checked systematically, but donors' levels deeper than 0.1 eV were 0.4 eV from measured ones on average, and anion vacancies' 0.2 eV; those tests had no larger supercell and no relaxation in the hybrid."}, "notes": ["Charges from +1 to −1 were calculated, in a supercell of 64 atoms whose images lie 10.4 Å apart. There, at one mean-value k-point, away from Γ, VASP relaxed 14 defect structures with PBEsol, and then, with r²SCAN, the best at each charge that the defect held. A relaxation stops, often at its first step in the second functional, once it is predicted to gain under 4 meV more in the first or 8 meV in the second, and that gain is counted. One that runs out of steps may have up to 50 meV left. The size correction (after Kumagai and Oba) uses a static permittivity of 10 to 60 by axis.", "Only its likeliest places were calculated, so a lower one may have been missed. Only the nearest neighbours are listed, so longer bonds may be left out.", "The remaining notes are on the crystal's structure and ground state.", "The gap in r²SCAN is typically 20 to 30% too narrow, by our tests."], "caution": "Some of these results are doubtful; see the notes after them.", "structure": {"cell": {"a": 5.285, "b": 5.193, "c": 7.742, "beta": 91.37}, "sites": [["W", "4e", 0.2458, 0.2351, 0.2139], ["O", "4e", 0.0395, 0.5372, 0.2827], ["O", "4e", 0.2482, 0.1849, 0.4941], ["O", "4e", 0.4687, 0.5315, 0.7173]], "relaxed_in": "r²SCAN", "starting_structure": "a calculated one from the Materials Project"}, "values": {"host_band_gap_eV": 3.97, "stable_charges": [1, 0], "transition_levels": [{"charges": "+1/0", "above_valence_band_eV": null, "below_conduction_band_eV": null}]}, "ground_state": {"method": "r²SCAN", "program": "our DFT code", "energy_above_hull_meV_per_atom": 0, "magnetic_order": "none"}, "notes_on_the_results": {"notes": ["VASP then relaxed the perfect cell and two of the defect's structures in DD-RSH-CAM, on the same lattice. The perfect cell's atoms moved by up to 0.14 Å, which gained 0.66 eV, and the defect's structures were given the same moves beforehand. The valence-band top is the perfect cell's highest level, moved by r²SCAN's step from its k-point to the true top. The gap of 3.97 eV is DD-RSH-CAM's by our DFT code on r²SCAN's structure, plus the 0.03 eV by which relaxing widened it at the cell's k-point. These values leave out spin–orbit coupling, which narrows the ground state's gap by 0.02 eV. DD-RSH-CAM's share of exact exchange falls from 100% at short range to 19% at long range, which is the inverse of the crystal's electronic permittivity, and is half way between at 0.4 Å. Where a band edge is made of d levels whose shell isn't full, DD-RSH-CAM's gap can be far too wide: by 1 to 3 eV in the monoxides from MnO to NiO (Liu et al., 2020, J. Phys.: Condens. Matter 32, 015502). In our tests it is 0.7 eV too wide in TiO₂, whose shell is empty, and in LiCoO₂, whose cobalt has no moment, it is 6.5 eV where HSE06 gives 4.2.", "A carrier that is widely spread in r²SCAN isn't shown to be localised in the hybrid. In so small a cell its exchange with itself and the size correction then make its level too deep, so that isn't settled.", "With r²SCAN, VASP also relaxed the states that are stable or nearly so in a larger supercell, of 160 atoms whose images lie 13.9 Å apart, and corrected them likewise. That changed their energies by +0.05 eV at +1. DD-RSH-CAM wasn't run in that cell, and its energies at those charges are given the same changes.", "As the Fermi level rises through the gap, the defect's charge goes from +1 to 0. (+1/0) isn't settled, and came out 3.22 eV above the valence-band top and 0.75 eV below the conduction-band bottom. No negative state was found to be stable in the gap.", "Counting from the valence-band top, the study from r²SCAN's energies, in HSE06's gap of 3.1 eV, has (+1/0) shallow, about 0.016 eV from the conduction-band bottom by a hydrogen-like model.", "At a charge of +1, it has 6 O at 2.14 to 2.40 Å. At a charge of 0, with one unpaired electron and 81% of the atoms' spin on eight W, it has 6 O at 2.11 to 2.49 Å.", "The defect's own relaxation in DD-RSH-CAM gained 0.06 eV at +1 and 0.25 eV at 0.", "The following capture's numbers are only for information, and aren't settled, since its level isn't. At a charge of 0 the defect can capture a hole from the valence-band top, which frees 3.22 eV. The atoms then move, by 4.5 amu^½ Å in mass-weighted distance, and give 0.51 eV to phonons, so the emission peaks at 2.71 eV. Of that relaxation, 0.19 eV is the correction for the cell's size, mostly for the ions' polarisation beyond it. The motion and its forces are only those within the cell. By the forces that set off that motion, the phonons' mean energy is 38 meV, and so the Huang–Rhys factor is 14. That makes the band 0.33 eV wide at half its height in the cold, and 0.41 eV at 300 K. The two states' parabolas cross 3.6 eV up, which is the classical barrier to capture without light. Any error in DD-RSH-CAM's gap passes into these energies."]}, "run_times": {"this_property": ["Our DFT code, r²SCAN DFPT permittivity and Born charges with their ground state (16 atoms, 72 k-points, further k-points of its own for the field's response): 39 s on 16 vCPUs (Intel Xeon).", "Our DFT code, RPA@r²SCAN dielectric matrix at one q-point with its ground state (16 atoms, 4 k-points, 886 empty bands, 150 eV screening cutoff): 13 s on 16 vCPUs (AMD EPYC).", "Our DFT code, DD-RSH-CAM single point (16 atoms, 48 k-points): 74 s on 16 vCPUs (Intel Xeon).", "Our DFT code, DD-RSH-CAM's screened stand-in single point with band energies (16 atoms, 48 k-points, bands at 4 k-points): 93 s on 16 vCPUs (AMD EPYC).", "Our DFT code, r²SCAN single point (16 atoms, 48 k-points): 5 s on 4 vCPUs (AMD EPYC).", "Our DFT code, HSE06 single point with band energies (16 atoms, 48 k-points, bands at 4 k-points): 72 s on 16 vCPUs (Intel Xeon).", "Our DFT code, r²SCAN single point with band energies (16 atoms, 96 k-points, bands at 4 k-points): 7 s on 4 vCPUs (AMD EPYC).", "Our DFT code, r²SCAN DFPT Γ-point phonons, permittivity and Born charges with their ground state (16 atoms, 72 k-points, further k-points of its own for the field's response): 84 s on 16 vCPUs (Intel Xeon).", "pydefect, finite-size charge corrections, 20 runs: 2 s each on 4 vCPUs (AMD EPYC), summing to 40 s.", "Its runs, timed or not, include those on the perfect crystal, and the semilocal search for the defect's structures."]}}